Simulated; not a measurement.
{"series": "surface segregation, as its sublattice changes (dopant: Si; crystal: GaAs; face: (110); cover: none)", "what_changes": "its sublattice", "about": "These values are gathered from the members' own records, and the series may have further members that aren't given here. A pair of members is compared in the methods that have both. The methods disagree on it if two put it in opposite orders, each by more than any stated margin, and it's otherwise too close to tell if one is within that margin. Signs are counted likewise. A percentage is null where the mean size is within the margin. Agreement between methods doesn't show that they're right.", "quantities": [{"quantity": "the segregation energy from a deep layer to the lowest site in the outermost layer of the atoms that it replaces, with any cover left in place, in eV", "methods_and_checks": ["Plane-wave PAW DFT on slabs in the DFT code, with no zero-point terms. The structures were relaxed with r²SCAN+rVV10, and any other method is a single point on those. This sort of step missed our check against measurements. Against 6 measured segregation enthalpies on Si(001) and Ge(001), r²SCAN+rVV10 was off by 0.29 eV on average (53% of their mean size), and too low in 4. On the same structures the error was 0.30 eV (53%) in HSE06-D3(BJ), 0.26 eV (47%) in rev-vdW-DF2, 0.28 eV (51%) in RPBE. Of 9 differences over 0.3 eV between those cases, r²SCAN+rVV10 had the right sign in 8, and was off by 0.39 eV (72%) on average. The references are all one laboratory's, from growth that may not have reached equilibrium, and no compound was checked. RPBE has no dispersion term, so can put a state that dispersion binds, as it does a large adsorbed molecule, far too high. The methods' agreement is therefore also counted without it. "], "members": [{"member": "anion sites", "note": "The program warned of one of its states in HSE06-D3(BJ).", "r²SCAN+rVV10": 0.06, "HSE06-D3(BJ)": -0.24, "rev-vdW-DF2": 0.34, "RPBE": 0.33}, {"member": "cation sites", "note": "Its own record lists a doubt. On a finer k-mesh, r²SCAN+rVV10 gives -0.72 eV. The program warned of one of its states in HSE06-D3(BJ).", "r²SCAN+rVV10": -0.81, "HSE06-D3(BJ)": -0.88, "rev-vdW-DF2": -0.59, "RPBE": -0.63}], "agreement": {"margin": 0.03, "all methods but RPBE": {"on_each_member's_sign": {"agree": 1, "disagree": 1}, "on_each_pair's_order": {"agree": 1, "disagree": 0}}, "all methods": {"on_each_member's_sign": {"agree": 1, "disagree": 1}, "on_each_pair's_order": {"agree": 1, "disagree": 0}}, "HSE06-D3(BJ) against r²SCAN+rVV10": {"on_each_member's_sign": {"agree": 1, "disagree": 1}, "on_each_pair's_order": {"agree": 1, "disagree": 0}, "mean_difference": -0.185, "mean_absolute_difference_as_percent_of_the_mean_size": 42.5, "mean_absolute_difference_in_changes_between_members_as_percent_of_their_mean_size": 26.4}, "rev-vdW-DF2 against r²SCAN+rVV10": {"on_each_member's_sign": {"agree": 2, "disagree": 0}, "on_each_pair's_order": {"agree": 1, "disagree": 0}, "mean_difference": 0.25, "mean_absolute_difference_as_percent_of_the_mean_size": 57.5, "mean_absolute_difference_in_changes_between_members_as_percent_of_their_mean_size": 6.9}, "RPBE against r²SCAN+rVV10": {"on_each_member's_sign": {"agree": 2, "disagree": 0}, "on_each_pair's_order": {"agree": 1, "disagree": 0}, "mean_difference": 0.225, "mean_absolute_difference_as_percent_of_the_mean_size": 51.7, "mean_absolute_difference_in_changes_between_members_as_percent_of_their_mean_size": 10.3}}}, {"quantity": "the segregation energy from a deep layer to the lowest site in the second outermost layer of the atoms that it replaces, with any cover left in place, in eV", "methods_and_checks": ["Plane-wave PAW DFT on slabs in the DFT code, with no zero-point terms. The structures were relaxed with r²SCAN+rVV10, and any other method is a single point on those. This sort of step missed our check against measurements. Against 6 measured segregation enthalpies on Si(001) and Ge(001), r²SCAN+rVV10 was off by 0.29 eV on average (53% of their mean size), and too low in 4. On the same structures the error was 0.30 eV (53%) in HSE06-D3(BJ), 0.26 eV (47%) in rev-vdW-DF2, 0.28 eV (51%) in RPBE. Of 9 differences over 0.3 eV between those cases, r²SCAN+rVV10 had the right sign in 8, and was off by 0.39 eV (72%) on average. The references are all one laboratory's, from growth that may not have reached equilibrium, and no compound was checked. RPBE has no dispersion term, so can put a state that dispersion binds, as it does a large adsorbed molecule, far too high. The methods' agreement is therefore also counted without it. "], "members": [{"member": "anion sites", "note": "The program warned of one of its states in HSE06-D3(BJ).", "r²SCAN+rVV10": -0.04, "HSE06-D3(BJ)": -0.08, "rev-vdW-DF2": 0.01, "RPBE": 0.02}, {"member": "cation sites", "note": "Its own record lists a doubt. On a finer k-mesh, r²SCAN+rVV10 gives -0.39 eV. The program warned of one of its states in HSE06-D3(BJ).", "r²SCAN+rVV10": -0.47, "HSE06-D3(BJ)": -0.51, "rev-vdW-DF2": -0.38, "RPBE": -0.39}], "agreement": {"margin": 0.03, "all methods but RPBE": {"on_each_member's_sign": {"agree": 1, "disagree": 0, "too_close_to_tell": 1}, "on_each_pair's_order": {"agree": 1, "disagree": 0}}, "all methods": {"on_each_member's_sign": {"agree": 1, "disagree": 0, "too_close_to_tell": 1}, "on_each_pair's_order": {"agree": 1, "disagree": 0}}, "HSE06-D3(BJ) against r²SCAN+rVV10": {"on_each_member's_sign": {"agree": 2, "disagree": 0}, "on_each_pair's_order": {"agree": 1, "disagree": 0}, "mean_difference": -0.04, "mean_absolute_difference_as_percent_of_the_mean_size": 15.7, "mean_absolute_difference_in_changes_between_members_as_percent_of_their_mean_size": 0.0}, "rev-vdW-DF2 against r²SCAN+rVV10": {"on_each_member's_sign": {"agree": 1, "disagree": 0, "too_close_to_tell": 1}, "on_each_pair's_order": {"agree": 1, "disagree": 0}, "mean_difference": 0.07, "mean_absolute_difference_as_percent_of_the_mean_size": 27.5, "mean_absolute_difference_in_changes_between_members_as_percent_of_their_mean_size": 9.3}, "RPBE against r²SCAN+rVV10": {"on_each_member's_sign": {"agree": 1, "disagree": 0, "too_close_to_tell": 1}, "on_each_pair's_order": {"agree": 1, "disagree": 0}, "mean_difference": 0.07, "mean_absolute_difference_as_percent_of_the_mean_size": 27.5, "mean_absolute_difference_in_changes_between_members_as_percent_of_their_mean_size": 4.7}}}]}